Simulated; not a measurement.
{"formula": "TaVW2", "space_group": "Fm-3m", "property": "orbital make-up of the electronic states", "method": {"name": "r²SCAN, with Löwdin's projections of the states", "program": "our DFT code", "known_error": "In our tests on 61 crystals, our DFT code and VASP agreed within 0.05 eV on a centre and 1 point on a share nine times in ten, but another choice of orbitals often changes a share by 10 to 60% of itself, and typically moves a centre by 0.1 eV, or by 0.3 for an early metal's d and 0.7 for a metal's p."}, "notes": ["Our DFT code projects the states on free atoms' orbitals, made orthogonal by Löwdin's method, and our own script averages over energy, so counts and shares are approximate.", "A shell's centre is the mean energy of the middle 80% of its filled states, over all its element's atoms, and its marks are the means around their 10% and 90% points. Its count includes its share of the bonds, so a formally empty shell has one too.", "Energies are from the Fermi level, and states are counted down to −17 eV. A shell may have gaps between its marks, so its centre is a mean and needn't be a level. Weight in a distant band can pull a mark far out, and the centre too.", "Densities of states are of both spins, and are converged to about 5%, except beside narrow peaks and in dips. Those at the Fermi level are averaged over about 0.1 eV, so beside a steep edge they take in its tail.", "The rest of the states lies in shells that aren't named, such as most elements' outer s, or in no orbital, as between the atoms. Most metals' empty p shells aren't projected on, so their neighbours' counts and shares take in part of that weight.", "These states are calculated without spin–orbit coupling, which would split Ta 5d and W 5d."], "structure": {"cell": {"a": 6.304}, "sites": [["Ta", "4a", 0, 0, 0], ["V", "4b", 0.5, 0.5, 0.5], ["W", "8c", 0.25, 0.25, 0.25]], "relaxed_in": "r²SCAN", "starting_structure": "a calculated one from the Alexandria database"}, "values": {"filled_shells": {"Ta 5d": {"electrons_per_atom": 4.1, "centre_eV": -2.24, "lower_mark_eV": -4.3, "upper_mark_eV": -0.5}, "V 3d": {"electrons_per_atom": 3.9, "centre_eV": -1.49, "lower_mark_eV": -3.7, "upper_mark_eV": -0.3}, "W 5d": {"electrons_per_atom": 5.0, "centre_eV": -2.1, "lower_mark_eV": -4.1, "upper_mark_eV": -0.5}}, "states_at_the_fermi_level_per_eV_per_atom": 0.81, "mean_states_per_eV_per_atom_in_ranges_from_the_fermi_level": {"−1.5 to 0 eV": 1.35, "−0.3 to 0 eV": 1.04, "0 to 0.3 eV": 0.56, "0 to 1.5 eV": 0.44}, "shares_at_the_fermi_level_percent": {"W 5d": 42, "V 3d": 25, "Ta 5d": 17, "the rest": 15}, "states_at_the_fermi_level_per_eV_per_atom_of_its_element": {"Ta 5d": 0.56, "V 3d": 0.82, "W 5d": 0.69}}, "ground_state": {"method": "r²SCAN", "program": "our DFT code", "energy_above_hull_meV_per_atom": 93, "magnetic_order": "none"}, "notes_on_the_results": {"notes": ["Within 1.5 eV of the Fermi level the density of states, per eV and atom and averaged over about 0.1 eV, is highest (1.84) at −0.75 eV. It stays above half of that from −2.33 to −0.08 eV, which reaches beyond those 1.5 eV. Within 1.5 eV of the Fermi level it is lowest (0.27) at +0.80 eV."]}, "run_times": {"this_property": ["Our DFT code, r²SCAN single point with density of states (4 atoms, 10×10×10 k-mesh, 18×18×18 k-mesh for the density of states): 21 s on 4 vCPUs (Intel Xeon)."]}}